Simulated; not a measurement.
{"formula": "YCrO4", "space_group": "I4_1/amd", "property": "surface energy and work function", "of": {"face": "(1 1 0)", "termination": "2 O, with YCr at 0.92 Å beneath it as cut"}, "method": {"name": "r²SCAN on a slab", "program": "dft", "known_error": "In our r²SCAN tests on four faces of Fe and Ni, work functions were 0.25 to 1.0 eV too low, and Fe's mean surface energy matched measurement; other magnets' are untested."}, "notes": ["The slab was started in the crystal's magnetic order, and no other was tried at the face.", "The surface stress is rough: in our test on one face of a metal, it went from 0.8 to 1.9 N/m with the mesh and the thickness.", "The moments are sizes, for each element's outermost atoms, however deep those lie. Each is within a sphere whose radius is about 0.4 of its atom's shortest bond, so a change in that bond at the face changes the value by that alone.", "The cut breaks 12.7 Y–O (2.30 Å) bonds per nm², for the two new faces together.", "The slab's atoms weren't shaken in DFT, so any distortion that orders the orbitals at the face may have been missed. In our tests with a U on six faces whose ions have a choice of orbitals, shaking lowered two surface energies, by 12 and 23%.", "The slab is bare and stoichiometric. A learned potential (PET-OMat) chose its cut and starting positions, from which r²SCAN relaxed it. A reconstruction may have been missed, and no other thickness was tried.", "The remaining notes are on the crystal's structure and ground state.", "Without a U, r²SCAN can turn an insulating oxide or halide with moments into a metal.", "r²SCAN can give a metal moments that are too large, or that the real one lacks, and can choose the wrong order."], "caution": "Some of these results are doubtful; see the notes after them.", "structure": {"origin_choice": 2, "cell": {"a": 7.115, "c": 6.242}, "sites": [["Y", "4a", 0, 0.75, 0.125], ["Cr", "4b", 0, 0.25, 0.375], ["O", "16h", 0, 0.0665, 0.2025]], "relaxed_in": "r²SCAN", "starting_structure": "a measured one from the Crystallography Open Database", "slab": {"atoms": 36, "thickness_A": 15.1, "surface_cell": {"a": 5.92, "b": 5.92, "gamma": 116.4}}}, "values": {"surface_energy_J_per_m2": 0.8, "work_function_eV": 5.0, "tensile_surface_stress_averaged_over_directions_N_per_m": 1.2, "outer_atoms_move_out_from_slab_middle_A": {"O": 0.06}, "moment_within_spheres_of_topmost_atoms_μB": {"Cr": 0.39}, "their_moment_within_spheres_in_the_crystal_μB": {"Cr": 0.8}}, "ground_state": {"method": "r²SCAN", "program": "dft", "energy_above_hull_meV_per_atom": 0, "magnetic_order": "ferromagnetic"}, "notes_on_the_results": {"notes": ["In r²SCAN+U (U = 1 eV on Cr) the crystal has a gap of 0.39 eV. Here it's relaxed and cut without the U, which our slabs keep only for closed shells, or for magnets with a clear gap. The slab's d or f electrons may still have settled in other orbitals than the crystal's, which isn't checked directly.", "The remaining notes are on the crystal's structure and ground state.", "The Cr ions lie on a symmetry axis and, by a rough count from the net moment, may have their d level partly filled. Uniform strains that split it led to no clearly lower state, but no run started from a Jahn–Teller distortion that alternates from ion to ion. So r²SCAN could have missed a gap that needs such a distortion, or an order of the orbitals or charges."]}, "run_times": {"this_property": ["The learned potential PET-OMat, first guess at the structure, which DFT may not use (12 atoms): 8 s on 4 vCPUs (Intel Xeon).", "The learned potential PET-OMat, screening and relaxations of candidate slabs, 3 runs (at most 96 atoms): from 62 s (1 face) to 6.0 min (13 faces) on 16 vCPUs, summing to 8.3 min.", "r²SCAN relaxation in a fixed cell, 4 runs (36 atoms, spin-polarised, cell with vacuum): from 80 s (49 k-points, 5 steps) to 3.2 min (49 k-points, 11 steps) on 16 vCPUs (AMD EPYC), summing to 8.4 min.", "r²SCAN single point, 7 runs (spin-polarised): from 37 s (12 atoms, 1,300 k-points) to 2.1 min (36 atoms, 100 k-points, cell with vacuum) on 16 vCPUs (AMD EPYC), summing to 9.0 min.", "Together these used 6.9 vCPU-hours.", "These runs were for 4 cuts of its faces together."]}}